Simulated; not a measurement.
{"material": "Pm-3m ThRh₃(100) on I4/mmm MoSi₂(001)", "family": "joints between two conductors", "design": {"substrate": "MoSi2", "film": "ThRh3", "fit": 1}, "method": "One abrupt interface between two stoichiometric slabs in vacuum, at 0 K, with the film strained to the substrate. Each crystal was relaxed beforehand in r²SCAN+rVV10 in VASP. The learned potential PET-MAD ranked its faces and endings, and with D3 chose the arrangement, and but for a ferromagnet set the film's thinning and inner displacements and each slab's far face, which DFT holds as they are. r²SCAN+rVV10 in our DFT code (PAW, 480 eV, dipole correction) relaxed up to 6 Å on each side of the interface, and the same atoms of each slab alone, for up to three pairs of endings. The values are those of the pair with the highest work of separation less what its two cuts cost in the potential.", "check_against_measurements": {"summary": "The works were compared with published values for 30 pairs. The 6 pairs of solid elements, whose values rest on estimated surface energies, were 0.27 J/m² off (root mean square), but the 24 of a metal on a carbide, nitride or boride, mostly measured as liquid drops and then raised by 28% (the median by which the solid metals' calculated surface energies exceed their liquids' measured surface tensions), were 1.3 J/m² too high on average, and their differences hardly beat predicting none (1.15 against 1.26 J/m²). The work functions of 41 faces, nearly all of elements, were 0.31 eV off, and 0.11 eV too low on average. Works between other compounds, and the distance, are unchecked. About a fifth of the library was added after this comparison: most of its magnets, ordered alloys and semimetals, every crystal of over 24 atoms, and those with Pr, Nd or a noble gas.", "properties": {"work of separation": {"bar": "missed, with an error in a change of 1.18 J/m², against a bar of 0.45 and 1.44 for predicting no change", "least_change_taken_as_resolved": "1.45 J/m²"}, "contact potential": {"bar": "missed, with an error in a change of 0.41 eV, against a bar of 0.30 and 0.82 for predicting no change", "least_change_taken_as_resolved": "0.45 eV"}}}, "warnings": ["Nothing tests whether the two crystals would react, or whether this interface could be grown. Other faces, endings or oxygen contents can give very different values."], "substrate": {"formula": "MoSi2", "space_group": "I4/mmm", "lattice_lengths_A": [3.198, 3.198, 7.817], "face": "(001)", "cells_in_the_ending": 1, "outer_planes_before_relaxing": "Si, Mo at 1.3 Å, Si at 2.6 Å", "bare_work_function_eV": 4.61}, "film": {"formula": "ThRh3", "space_group": "Pm-3m", "lattice_lengths_A": [4.095, 4.095, 4.095], "face": "(100)", "cells_in_the_ending": 1, "outer_planes_before_relaxing": "Rh₂, ThRh at 2.0 Å", "bare_work_function_eV": 4.79}, "fit": "5 cells of ThRh₃(100) on 8 of MoSi₂(001), with [02-1] along [110], in 81.8 Å² and 132 atoms; the film is strained by −1.2% and −1.2% in the plane and +1.2% along its normal", "values": {"work_of_separation_J_per_m2": 5.4, "shortest_distance_across_A": 2.22, "contact_potential_eV": 0.18}, "standard_errors": {}, "definitions": {"work_of_separation_J_per_m2": "The energy to part the interface into two relaxed slabs, with the film still strained.", "shortest_distance_across_A": "The shortest distance between an atom of the substrate and one of the film.", "contact_potential_eV": "The film's work function less the substrate's, on the bare faces that join."}, "search": ["the learned potential PET-MAD, with D3's dispersion, relaxed 32 placings of 2 pairs of endings, and has a work of separation of 5.74 J/m² for this one", "MoSi₂ ends, before relaxing and in one cell of its face, in Si, Mo at 1.3 Å, Si at 2.6 Å", "ThRh₃ ends, before relaxing and in one cell of its face, in Rh₂, ThRh at 2.0 Å"], "other_endings": [], "bonding": "shortest distance across 2.22 Å (Rh–Si, the film's atom first); contacts within 1.17 times their covalent radii and 0.7 Å of both atoms' shortest: Rh–Si 34.2 per nm² at 2.22–2.58 Å, Rh–Mo 2.4 per nm² at 2.98 Å", "structure": {"cell_A": [[6.396, 6.396, 0.0], [-6.396, 6.396, 0.0], [0.0, 0.0, 35.84]], "symbols": "Si Mo Si Si Mo Si Si Mo Si Si Mo Si Si Mo Si Si Mo Si Si Mo Si Si Mo Si Si Mo Si Si Mo Si Si Mo Si Si Mo Si Si Mo Si Si Mo Si Si Mo Si Si Mo Si Si Mo Si Si Mo Si Si Mo Si Si Mo Si Si Mo Si Si Mo Si Si Mo Si Si Mo Si Th Rh Rh Rh Th Rh Rh Rh Th Rh Rh Rh Th Rh Rh Rh Th Rh Rh Rh Th Rh Rh Rh Th Rh Rh Rh Th Rh Rh Rh Th Rh Rh Rh Th Rh Rh Rh Th Rh Rh Rh Th Rh Rh Rh Th Rh Rh Rh Th Rh Rh Rh Th Rh Rh Rh", "substrate_atoms": 72, "positions_from_the_learned_potential_A": [[-1.6, 4.79, 6.8], [3.2, 9.59, 8.04], [-1.6, 4.8, 9.3], [-0.0, 6.4, 10.6], [-1.6, 4.8, 11.87], [-3.2, 3.21, 13.21], [-1.65, 4.79, 14.55], [3.19, 9.58, 15.82], [-0.67, 4.72, 17.45], [-1.6, 7.99, 6.8], [-3.2, 6.39, 8.04], [-1.6, 7.99, 9.3], [-0.0, 9.59, 10.6], [-1.6, 7.99, 11.87], [-3.2, 6.39, 13.17], [-1.62, 8.03, 14.5], [-3.2, 6.43, 15.69], [-1.58, 7.61, 17.08], [-4.79, 7.99, 6.8], [-0.0, 12.79, 8.04], [-4.8, 7.99, 9.3], [3.2, 3.2, 10.6], [1.6, 1.6, 11.87], [0.01, 12.78, 13.16], [-4.75, 8.02, 14.5], [-6.37, 6.4, 15.63], [1.22, 1.67, 17.06], [1.6, 4.79, 6.8], [-0.0, 3.2, 8.04], [1.6, 4.8, 9.3], [3.2, 6.4, 10.6], [1.6, 4.8, 11.87], [-0.01, 3.21, 13.17], [1.62, 4.75, 14.55], [-0.03, 3.19, 15.69], [1.78, 5.58, 17.35], [1.6, 7.99, 6.8], [-0.0, 6.39, 8.04], [1.6, 7.99, 9.3], [3.2, 9.59, 10.6], [1.6, 7.99, 11.87], [0.0, 6.39, 13.16], [1.64, 8.01, 14.5], [0.02, 6.4, 15.64], [1.23, 8.09, 17.07], [1.6, 11.19, 6.8], [-0.0, 9.59, 8.04], [1.6, 11.19, 9.3], [-3.2, 6.4, 10.6], [1.6, 11.19, 11.87], [-0.0, 9.6, 13.16], [1.62, 11.15, 14.54], [-0.03, 9.58, 15.67], [-4.59, 5.59, 17.45], [-1.6, 11.19, 6.8], [-3.2, 9.59, 8.04], [-1.6, 11.19, 9.3], [6.4, 6.4, 10.6], [4.8, 4.8, 11.87], [3.2, 3.21, 13.21], [4.76, 4.79, 14.54], [-3.2, 9.59, 15.85], [-0.78, 11.14, 17.34], [4.8, 7.99, 6.8], [3.2, 6.39, 8.04], [4.8, 7.99, 9.3], [-0.0, 3.2, 10.6], [-1.6, 1.6, 11.87], [3.2, 6.39, 13.16], [-1.61, 1.64, 14.49], [3.22, 6.42, 15.67], [4.82, 7.63, 17.05], [0.72, 2.0, 29.04], [-4.39, 5.84, 28.85], [-3.75, 7.76, 26.95], [-6.31, 6.48, 26.95], [0.72, 2.01, 24.88], [-4.39, 5.85, 24.86], [-3.76, 7.75, 22.8], [0.08, 0.08, 22.81], [0.73, 2.01, 20.82], [-4.41, 5.84, 20.68], [-3.53, 7.7, 18.49], [0.02, 0.16, 18.6], [-1.83, 7.12, 29.04], [-0.55, 4.56, 28.85], [0.08, 6.48, 26.95], [-2.47, 5.2, 26.95], [-1.84, 7.13, 24.88], [-0.56, 4.57, 24.86], [0.08, 6.48, 22.81], [-2.47, 5.19, 22.79], [-1.84, 7.11, 20.83], [-0.55, 4.58, 20.7], [0.07, 6.6, 18.61], [-2.58, 5.18, 18.53], [-0.56, 10.96, 29.04], [0.73, 8.4, 28.85], [1.36, 10.31, 26.95], [-1.19, 9.04, 26.95], [-0.56, 10.96, 24.88], [0.72, 8.4, 24.86], [1.37, 10.32, 22.8], [-1.2, 9.05, 22.81], [-0.55, 10.97, 20.82], [0.71, 8.4, 20.73], [1.31, 10.04, 18.43], [-1.23, 9.21, 18.58], [-3.11, 3.28, 29.04], [4.56, 7.12, 28.85], [-1.2, 2.64, 26.95], [2.65, 7.76, 26.95], [-3.11, 3.29, 24.88], [4.56, 7.12, 24.86], [-1.21, 2.64, 22.79], [2.64, 7.78, 22.8], [-3.13, 3.28, 20.74], [4.56, 7.12, 20.74], [-1.16, 2.76, 18.6], [2.91, 7.66, 18.46], [2.0, 5.84, 29.04], [-3.11, 9.68, 28.85], [3.92, 5.2, 26.95], [1.37, 3.92, 26.95], [2.0, 5.85, 24.88], [3.28, 3.29, 24.86], [3.91, 5.2, 22.8], [1.36, 3.92, 22.8], [2.01, 5.84, 20.81], [-3.12, 9.67, 20.66], [3.75, 5.13, 18.52], [1.39, 3.66, 18.42]], "relaxed_positions_A": [[-1.6, 4.79, 6.8], [3.2, 9.59, 8.04], [-1.6, 4.8, 9.3], [-0.0, 6.4, 10.6], [-1.6, 4.8, 11.87], [-3.2, 3.21, 13.21], [-1.66, 4.79, 14.57], [3.2, 9.58, 15.87], [-0.58, 4.71, 17.55], [-1.6, 7.99, 6.8], [-3.2, 6.39, 8.04], [-1.6, 7.99, 9.3], [-0.0, 9.59, 10.6], [-1.6, 7.99, 11.87], [-3.2, 6.38, 13.17], [-1.61, 8.02, 14.5], [-3.21, 6.44, 15.72], [-1.58, 7.63, 17.1], [-4.79, 7.99, 6.8], [-0.0, 12.79, 8.04], [-4.8, 7.99, 9.3], [3.2, 3.2, 10.6], [1.6, 1.6, 11.87], [0.0, 12.78, 13.16], [-4.76, 8.01, 14.51], [-6.37, 6.4, 15.67], [1.27, 1.67, 17.07], [1.6, 4.79, 6.8], [-0.0, 3.2, 8.04], [1.6, 4.8, 9.3], [3.2, 6.4, 10.6], [1.6, 4.8, 11.87], [-0.01, 3.21, 13.18], [1.61, 4.75, 14.56], [-0.04, 3.18, 15.73], [1.81, 5.6, 17.43], [1.6, 7.99, 6.8], [-0.0, 6.39, 8.04], [1.6, 7.99, 9.3], [3.2, 9.59, 10.6], [1.6, 7.99, 11.87], [0.0, 6.38, 13.16], [1.64, 8.0, 14.51], [0.02, 6.4, 15.68], [1.24, 8.12, 17.11], [1.6, 11.19, 6.8], [-0.0, 9.59, 8.04], [1.6, 11.19, 9.3], [-3.2, 6.4, 10.6], [1.6, 11.19, 11.87], [-0.0, 9.6, 13.17], [1.61, 11.14, 14.56], [-0.06, 9.56, 15.71], [-4.55, 5.63, 17.55], [-1.6, 11.19, 6.8], [-3.2, 9.59, 8.04], [-1.6, 11.19, 9.3], [6.4, 6.4, 10.6], [4.8, 4.8, 11.87], [3.2, 3.21, 13.2], [4.75, 4.8, 14.55], [-3.17, 9.59, 15.95], [-0.69, 11.13, 17.42], [4.8, 7.99, 6.8], [3.2, 6.39, 8.04], [4.8, 7.99, 9.3], [-0.0, 3.2, 10.6], [-1.6, 1.6, 11.87], [3.19, 6.39, 13.17], [-1.6, 1.64, 14.5], [3.21, 6.43, 15.71], [4.82, 7.64, 17.1], [0.74, 2.01, 29.08], [-4.37, 5.84, 28.89], [-3.73, 7.76, 27.0], [-6.29, 6.49, 27.0], [0.74, 2.01, 24.93], [-4.37, 5.85, 24.91], [-3.73, 7.77, 22.85], [0.1, 0.09, 22.86], [0.77, 2.03, 20.86], [-4.39, 5.86, 20.74], [-3.5, 7.69, 18.53], [0.02, 0.2, 18.64], [-1.82, 7.13, 29.08], [-0.53, 4.56, 28.89], [0.1, 6.48, 27.0], [-2.45, 5.21, 27.0], [-1.82, 7.13, 24.93], [-0.54, 4.57, 24.91], [0.11, 6.49, 22.85], [-2.46, 5.2, 22.86], [-1.83, 7.11, 20.87], [-0.53, 4.58, 20.77], [0.08, 6.66, 18.65], [-2.51, 5.18, 18.6], [-0.54, 10.96, 29.08], [0.75, 8.4, 28.89], [1.38, 10.32, 27.0], [-1.17, 9.05, 27.0], [-0.54, 10.97, 24.93], [0.74, 8.41, 24.91], [1.39, 10.33, 22.86], [-1.17, 9.05, 22.86], [-0.52, 10.98, 20.84], [0.73, 8.39, 20.79], [1.37, 10.06, 18.48], [-1.18, 9.2, 18.63], [-3.09, 3.29, 29.08], [4.58, 7.12, 28.89], [-1.18, 2.64, 27.0], [2.67, 7.77, 27.0], [-3.1, 3.29, 24.93], [4.58, 7.13, 24.91], [-1.19, 2.65, 22.85], [2.66, 7.77, 22.85], [-3.11, 3.29, 20.78], [4.59, 7.13, 20.79], [-1.11, 2.76, 18.68], [2.91, 7.67, 18.51], [2.02, 5.85, 29.08], [-3.09, 9.68, 28.89], [3.94, 5.2, 27.0], [1.39, 3.93, 27.0], [2.02, 5.85, 24.93], [3.3, 3.29, 24.91], [3.94, 5.21, 22.86], [1.38, 3.93, 22.85], [2.03, 5.83, 20.83], [-3.08, 9.68, 20.71], [3.81, 5.15, 18.56], [1.46, 3.64, 18.44]], "largest_force_eV_per_A": 0.067}, "run_times": ["structure search with the learned potential PET-MAD and D3 (132 atoms): 300 s on 16 vCPUs (AMD EPYC).", "r²SCAN+rVV10 relaxation of a slab in our DFT code, 3 runs (60 to 132 atoms): 62 to 257 s each on 16 vCPUs (AMD EPYC, Intel Xeon).", "r²SCAN+rVV10 single point of a slab in our DFT code, 3 runs (60 to 132 atoms): 40 to 550 s each on 16 vCPUs (AMD EPYC, Intel Xeon)."]}